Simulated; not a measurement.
{"formula": "C6H5F3N2OS", "space_group": "Pnma", "property": "refractive index and optical absorption", "method": {"name": "r²SCAN+rVV10 by independent particles, moved to HSE06's gap, without excitons, local fields, phonons or spin–orbit coupling", "program": "dft", "known_error": "In our tests on three crystals of molecules or rare-gas atoms the refractive index was 6 to 9% too high, partly because their relaxed cells are denser than the measured ones."}, "notes": ["Local fields, which are strong in a molecule or a molecular ion, would lower the index most along its bonds, and can halve the birefringence, though they hardly changed a carbonate's.", "The onsets rest on HSE06's gap, which is too narrow in such crystals, and leave out excitons, which lower a real edge and so take back much of that error, or reverse it. In our two tests, that gap lay 0.3 and 0.4 eV above the measured edge of absorption.", "The remaining notes are on the crystal's structure and ground state.", "In a crystal of molecules, the gap in r²SCAN+rVV10 was typically 35 to 45% narrower than by G₀W₀ in our tests."], "structure": {"cell": {"a": 16.914, "b": 6.659, "c": 6.747}, "sites": [["C", "4c", 0.0026, 0.25, 0.0049], ["C", "4c", 0.0802, 0.25, 0.3117], ["C", "4c", 0.1445, 0.25, -0.0037], ["C", "4c", 0.1511, 0.25, 0.1951], ["C", "4c", 0.215, 0.25, 0.8597], ["C", "4c", 0.4376, 0.25, 0.1682], ["H", "4c", 0.0694, 0.25, 0.7532], ["H", "4c", 0.2073, 0.25, 0.2701], ["H", "4c", 0.3865, 0.25, 0.2649], ["H", "8d", 0.0619, 0.6175, 0.5736], ["O", "4c", 0.0794, 0.25, 0.4938], ["N", "4c", 0.0085, 0.25, 0.2079], ["N", "4c", 0.073, 0.25, 0.9051], ["S", "4c", 0.4182, 0.25, 0.6222], ["F", "4c", 0.2826, 0.25, 0.9616], ["F", "8d", 0.2147, 0.0874, 0.7418]], "relaxed_in": "r²SCAN+rVV10", "starting_structure": "a measured one from the Crystallography Open Database"}, "values": {"refractive_index_at_long_wavelengths": 1.75, "electronic_permittivity": 3.06, "refractive_index_at_589_nm": 1.8, "refractive_index_at_589_nm_by_polarisation": {"along a": 1.88, "along b": 1.54, "along c": 1.96}, "birefringence_at_long_wavelengths": 0.368, "birefringence_at_589_nm": 0.425, "abbe_number": 18, "onset_of_direct_absorption_at_1_per_μm_eV": 3.81, "onset_above_band_gap_eV": 0.01, "onset_of_direct_absorption_at_10_per_μm_eV": 4.06, "direct_absorption_at_589_nm_per_μm": 0, "efficiency_of_an_ideal_solar_cell_0.5_μm_thick_by_direct_absorption_percent": 0.2}, "ground_state": {"method": "r²SCAN+rVV10", "program": "dft", "energy_above_hull_meV_per_atom": 234, "magnetic_order": "none"}, "notes_on_the_results": {"notes": ["Every transition is moved up by 0.85 eV, which makes the least direct gap 3.80 eV, as in HSE06. That is also its band gap.", "The transition across r²SCAN+rVV10's least direct gap, at Γ, is weak: its Kane energy 2|p|²/m is 0.02 eV, as a mean over polarisations (0.00 along a, 0.07 along b and 0.00 along c). Several states lie at each end, and the Kane energy is summed over those at one end. The first transition at that point whose mean Kane energy is 1 eV or more lies 0.93 eV higher.", "Some polarisation reaches 1 per μm at 3.80 eV, and at 3.93 eV all of them do, a spread of 0.13 eV. By axis, it is first reached at 3.92 eV along a, 3.80 eV along b and 3.86 eV along c.", "Up to 11 eV, the mean ε₂, smoothed by 0.1 eV, has 7 peaks, of which the lowest in energy and the most prominent are 1.9 at 4.2 eV, 3.8 at 4.9 eV, 1.9 at 6.1 eV and 3.8 at 6.8 eV.", "The remaining notes are on the crystal's structure and ground state.", "Its volume ends 8% smaller than in the measured structure from which it began. The calculation leaves out thermal and zero-point expansion."]}, "run_times": {"this_property": ["HSE06 single point with band energies (72 atoms, 18 k-points, bands at 6 k-points): 63 s on 32 vCPUs (Intel Xeon).", "r²SCAN+rVV10 single point with independent-particle optics (72 atoms, 36 k-points, 18-point k-mesh for the optics, 324 bands, k·p interpolation between the k-points): 74 s on 16 vCPUs (Intel Xeon).", "r²SCAN+rVV10 single point with independent-particle optics (72 atoms, 36 k-points, 1 k-point for the optics, 102 empty bands): 47 s on 16 vCPUs (Intel Xeon).", "Together these used 66 vCPU-minutes."]}}